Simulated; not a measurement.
{"formula": "TeO2", "space_group": "P4_12_12", "property": "relaxed structure and ground state", "method": {"name": "optB88-vdW", "program": "VASP 6.6.1", "in_general": "The crystal is relaxed with density functional theory in VASP, a plane-wave PAW code, using optB88-vdW, a nonlocal van der Waals functional, with spin. DFT starts from a learned potential's guess (PET-MAD or PET-OMat) where that lies near the starting structure, and from the starting structure too where the guess goes far. A few collinear magnetic orders are tried wherever a moment survives, and the relaxation keeps the starting symmetry unless such an order lowers it. All this is at 0 K, for perfectly ordered crystals, without zero-point energy, spin–orbit coupling or a Hubbard U. VASP gives the energies, forces and stresses, and our own optimiser moves the atoms and the cell, with the stress corrected for the finite cutoff."}, "structure": {"cell": {"a": 4.871, "c": 7.556}, "sites": [["Te", "4a", 0.0206, 0.0206, 0], ["O", "8b", 0.14, 0.2508, 0.1921]], "relaxed_in": "optB88-vdW", "starting_structure": "a measured one from the Crystallography Open Database", "before_relaxation": {"space_group": "P4_12_12", "cell": {"a": 4.808, "c": 7.612}, "sites": [["Te", "4a", 0.0268, 0.0268, 0], ["O", "8b", 0.1386, 0.2576, 0.1862]]}}, "values": {"volume_Å3_per_atom": 14.94, "density_g_per_cm3": 5.91, "formation_energy_eV_per_atom": -1.153, "band_gap_eV": 2.89, "least_direct_gap_eV": 2.99, "magnetic_order": "none"}, "measured": ["Measured at an unlisted temperature: a = 4.808 Å and c = 7.612 Å (Journal of Physics C 21, 4611, 1988; COD 1530871). The relaxed volume is 1.9% larger. In the measured cell, the relaxed fractional coordinates put every atom within 0.06 Å of its measured place."], "notes_on_the_results": {"notes": ["Relaxed TeO₂: space group P4_12_12, 12 atoms in the primitive cell, 14.94 Å³ per atom, 5.91 g/cm³", "Neighbours: Te has 4 O (2 at 1.92 and 2 at 2.16 Å, the nearest two 103° apart). O has 2 Te at 1.92 and 2.16 Å (138° apart).", "Formation energy: −1.153 eV per atom, from trigonal Te (space group P3_121) and O₂ molecules.", "Magnetism: no moments survive from a start with parallel spins.", "Band gap (optB88-vdW): 2.89 eV, indirect, from a point near k = (0.36, 0.02, 0.17) to a point near k = (0.26, 0.26, 0). The least direct gap is 2.99 eV, at a point near k = (0.29, 0.22, 0). Here k is in the reciprocal axes of the conventional cell."]}, "run_times": {"this_calculation": ["VASP, optB88-vdW single point, 2 runs (12 atoms): 30 s (36 k-points, spin-polarised, light settings) and 96 s (108 k-points) on 16 vCPUs (AMD EPYC).", "The learned potential PET-OMat, finite-difference Hessian to precondition DFT's relaxation (12 atoms): 9 s on 4 vCPUs (AMD EPYC).", "VASP, optB88-vdW relaxation (12 atoms, 36 k-points, 4 steps): 1.8 min on 16 vCPUs (AMD EPYC).", "VASP, optB88-vdW single point with band energies (12 atoms, 75 k-points, bands at 96 k-points): 2.1 min on 16 vCPUs (AMD EPYC).", "Together these used 97 vCPU-minutes."]}}